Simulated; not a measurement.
{"formula": "KScPuCl6", "space_group": "P-31c", "property": "relaxed structure and formation energy", "method": {"name": "r²SCAN+U (U = 1 eV on Pu)", "program": "dft", "known_error": "On 18 oxides and halides of Np and Pu in our tests, each left out of the fit of its elements' energies, it missed measured formation enthalpies by 0.04 eV per atom on average, but, partly against estimated enthalpies, it put some halides 0.05 to 0.27 too low."}, "notes": ["A learned potential took the relaxation's first steps, and DFT finished it. No distortion of lower symmetry was looked for, except any that an order of spins or orbitals brings, so the crystal may be unstable against one.", "The values with spin–orbit coupling rest on a further run, with no atom moved and the spins started along c. All the others leave it out.", "The hull is built from a list of measured and predicted phases of these elements, in the same method. Most of those were relaxed by a learned potential and then loosely by DFT, which in a few left the potential's cell as it was.", "The energies of the metals with a U, and of O₂, F₂ and Cl₂, each have a shift that is fitted to measured formation enthalpies.", "The density takes Pu's mass number as 244.", "The formation energy is relative to bcc K, hcp Sc (ferromagnetic in r²SCAN, unlike the real metal; the moments lower that metal by about 40 meV per Sc atom), Pu's fitted energy and Cl₂'s fitted energy.", "Our list of phases has no other structure of this formula, so none was compared.", "The moments on plutonium are the spins alone, without the orbital moment, which opposes the spin and is usually as large or larger. The real moments on plutonium, and their order, may be quite different, or they may vanish. With five 5f electrons plutonium's real moment is about 1 μB at most, and with six it is zero, so a larger spin here doesn't mean a larger real moment.", "Plutonium has no stable isotope, so this crystal is radioactive.", "Its two gaps alone don't show whether spin–orbit coupling has inverted the bands.", "The formation energy isn't corrected for spin–orbit coupling.", "In our tests on NpO₂ and PuO₂, the gap in r²SCAN+U was 0.9 to 1.4 eV too narrow (against the measured gaps in McCleskey et al., J. Appl. Phys. 113, 013515, 2013).", "With spin–orbit coupling a gap in r²SCAN+U is usually too narrow, unless the bands are inverted, so it needn't be nearer the real one than the gap without.", "r²SCAN+U can choose the wrong magnetic order, or give one to a crystal that really has none."], "caution": "Some of these results are doubtful; see the notes after them.", "values": {"formation_energy_eV_per_atom": -2.363, "energy_above_hull_meV_per_atom": 18, "band_gap_eV": 0.32, "gap_is_direct": false, "least_direct_gap_eV": 0.36, "density_g_per_cm3": 3.2, "volume_Å3_per_atom": 31.15, "magnetic_order": "ferromagnetic", "kind_of_order_is_decided_in_this_method": false, "net_moment_μB_per_formula_unit": 6.0, "band_gap_with_spin_orbit_eV": 0.17, "dimensions_of_bonding": 3, "is_polar": false, "nearest_neighbours_Å": {"Sc–Cl": 2.52, "Pu–Cl": 2.84, "K–Cl": 3.14}, "neighbours": {"K": "6 Cl at 3.14 Å [KCl₆ octahedron]", "Sc": "6 Cl at 2.52 Å [ScCl₆ octahedron]", "Pu": "6 Cl at 2.84 Å [PuCl₆ octahedron, angles 76 to 96°]", "Cl": "1 Sc at 2.52 Å, 1 Pu at 2.84 Å and 1 K at 3.14 Å"}, "lowest_mixture_of_other_formulas": [{"formula": "Pu2Cl5", "space_group": "C2/c", "share_of_atoms": 0.389, "formation_energy_eV_per_atom": -2.451, "structure_is_from": "OQMD"}, {"formula": "KSc2Cl6", "space_group": "C2/m", "share_of_atoms": 0.333, "formation_energy_eV_per_atom": -2.346, "structure_is_from": "Alexandria"}, {"formula": "K3ScCl6", "space_group": "P2_1/c", "share_of_atoms": 0.247, "formation_energy_eV_per_atom": -2.363, "structure_is_from": "the Materials Project"}, {"formula": "Sc2Cl3", "space_group": "Pbam", "share_of_atoms": 0.031, "formation_energy_eV_per_atom": -2.022, "structure_is_from": "our own calculations"}], "energy_above_that_mixture_meV_per_atom": 18}, "structure": {"cell": {"a": 7.022, "c": 13.131}, "sites": [["K", "2b", 0, 0, 0], ["Sc", "2c", "1/3", "2/3", 0.25], ["Pu", "2d", "2/3", "1/3", 0.25], ["Cl", "12i", 0.0346, 0.3806, 0.1387]], "relaxed_in": "r²SCAN+U (U = 1 eV on Pu)", "before_relaxation": {"source": "a calculated one from the Alexandria database", "space_group": "P-31c", "cell": {"a": 6.945, "c": 13.807}, "sites": [["K", "2b", 0, 0, 0], ["Sc", "2c", "1/3", "2/3", 0.25], ["Pu", "2d", "2/3", "1/3", 0.25], ["Cl", "12i", 0.0284, 0.3774, 0.142]]}}, "notes_on_the_results": {"notes": ["Through its 6 Cl, Sc shares edges with 3 Pu. Through its 6 Cl, Pu shares edges with 3 Sc. That count leaves out K.", "The magnetic order is undecided, since the lowest states are too close to rank with confidence.", "In its magnetic order, a distortion strains the crystal by up to 0.3% and shifts atoms by up to 0.02 Å, which is averaged out in the structure that is given.", "Occupations of the f shells' natural orbitals, out of 1 for each spin, with U = 1 eV on Pu: Pu, majority 0.99 × 4, 0.95, 0.85, 0.03 and minority 0.02 × 3, 0.01 × 3, 0.00. These 5f orbitals are found without spin–orbit coupling, which would mix them, so the real states are combinations of them.", "The electrons with a U may settle in several states, and this is the lowest that a search found in this cell.", "The band gap is indirect, from Γ to M. Both edges of the gap belong to the majority spin. The least direct gap within one spin lies at Γ."]}, "run_times": {"relaxation_and_ground_state": ["The learned potential PET-OMat, first guess at the structure, which DFT may not use (18 atoms): 7 s on 4 vCPUs (AMD EPYC).", "r²SCAN+U single point, 8 runs (18 atoms, spin-polarised): from 54 s (12 k-points, light settings) to 10 min (32 k-points) on 4 vCPUs (Intel Xeon), summing to 29 min.", "r²SCAN+U single point, 16 runs (spin-polarised): from 19 s (36 atoms, 20 k-points, light settings) to 6.8 min (18 atoms, 32 k-points) on 16 vCPUs, summing to 27 min.", "r²SCAN+U search for the lowest filling of the orbitals, 3 runs (18 atoms, spin-polarised, light settings): from 2.0 min (4 k-points) to 14 min (12 k-points) on 4 vCPUs (Intel Xeon), summing to 18 min.", "r²SCAN+U relaxation, 5 runs (18 atoms, spin-polarised): from 4.1 min (75 k-points, 2 steps) to 9.8 min (48 k-points, 9 steps) on 16 vCPUs (Intel Xeon), summing to 32 min.", "r²SCAN+U single point with band energies, 3 runs (18 atoms, spin-polarised): from 51 s (24 k-points, bands at 15 k-points) to 2.0 min (75 k-points, bands at 99 k-points) on 16 vCPUs (Intel Xeon), summing to 4.2 min.", "r²SCAN+U+SOC single point with band energies, 2 runs (18 atoms, 24 k-points): 7.3 min (bands at 15 k-points) and 29 min (with a search for the band edges over many further k-points) on 16 vCPUs (Intel Xeon).", "Together these used 30 vCPU-hours."]}}